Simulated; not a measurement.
{"material": "amorphous SiO₂/largely crystalline HfO₂ with an oxide layer of Bi", "family": "dipole layers between amorphous silica and largely crystalline hafnia", "design": {"dopant": "Bi", "codopant": null, "share": 50}, "added_cations_1e14_per_cm2": {"Bi": 7.26}, "method": "Learned potentials made this structure. NEP89 quenched the two films, and PET-MAD relaxed them, and then, with every mass set to 25 u, melted the middle of the stack at 5000 K, held it at 3200 K for 4.5 ps, cooled it to 1400 K in 9 ps and then to 100 K, and relaxed it. r²SCAN at 500 eV (PAW, Γ point, dipole correction) then relaxed it for up to 12 steps, towards 0.12 eV/Å. Atoms tagged 0 stayed where the potentials put them, and those tagged 2 moved as one body. The undoped stacks' and crystalline oxides' values were calculated beforehand in the DFT code, with the same PAW files. A threshold shift is the vacuum step of a blank, which is the same stack with a layer of HfO₂, less this stack's.", "check_against_measurements": "This method missed its check: for six elements, differences between mean shifts were 0.32 V off, where 0.25 was allowed and predicting no change gives 0.44. That supports a large change's direction, and not its size. The other quantities are unchecked. No measured shift was compared for Bi.", "limits": "There is no silicon channel, gate metal or fixed charge, and the layer was put at the interface by hand. The potentials have no explicit long-range electrostatics. PET-MAD's energies favour large dipoles more than r²SCAN's do, so it probably exaggerates differences between layers. The slab's free faces can set its gap. The melt's height is fixed by an assumed volume for each oxide, which the added thickness mostly repeats.", "note": "This is one small glass. Its step scatters from glass to glass by 0.6 to 1.2 V, depending on the layer, so only the mean of many is a prediction. A state's shares are as the DFT code divides it among the atoms, and another division would give other shares.", "zero_of_the_shifts": "The blank only adds HfO₂ to HfO₂, which should shift nothing, yet its vacuum step lies 0.26 ± 0.05 V from that of the stack with no layer, for an unknown cause. So the zero of these shifts is unsure by about that much, and those from the blank were mostly more negative than the measured ones.", "threshold_shift_of_all_cells_V": {"mean": -0.673, "standard_error": 0.064, "cells": 128, "mean_from_the_stack_with_no_layer": -0.408}, "r2SCAN": {"vacuum_step_hafnia_less_silica_eV": 0.395, "slab_gap_eV": 3.248, "highest_filled_state_shares": {"Si": 0.0, "O": 0.92, "Hf": 0.04, "Bi": 0.04}, "lowest_empty_state_shares": {"Si": 0.04, "O": 0.46, "Hf": 0.01, "Bi": 0.49}, "threshold_shift_V": -2.261, "largest_force_left_eV_per_angstrom": 0.119, "dopants": {"Bi": {"effective_coordination_number": 3.72, "oxygen_bond_angstrom": 2.187, "share_of_its_oxygens_on_Si": 0.52, "share_of_its_oxygens_on_Hf": 0.52}}, "Si_O_Si_bridges": 40, "oxygens_on_one_Si": 16, "O_O_bonds": 0}, "structure_from_the_learned_potentials": {"cell_angstrom": [10.5, 10.5, 30.0], "elements": "Si O O O O Si O Si O O O O O O O O Si O O O O Si Si O Si Si Si Si O O O O O O O O O Si O O O Si Si O O O Si O Si Si Si Si O O Si O O O O O O O Si Si O O Si Si O Si O O O O O O O Hf O O O O O O Hf Hf Hf Hf Hf Hf Hf O O Hf Hf Hf Hf Hf Hf Hf Hf Hf Hf O O O O O Hf O O O Hf O O Hf O O O O O O O O O O O O O Hf O O Hf O O O O O Hf O O O O O Bi Bi O Bi O O Bi O O O Bi O O O O O Bi O Bi Bi", "tags": "00000110011001011111111110001000100000011011111001110100100101001111111022111212111212111222212111111221221221112122111222122212221122221112211211111111111111111111", "positions_angstrom": [[9.438, 1.567, 7.483], [3.667, 6.087, 7.642], [10.252, 8.343, 5.862], [7.912, 2.169, 7.635], [0.241, 3.894, 8.764], [9.127, 9.737, 11.628], [1.659, 0.466, 14.319], [0.986, 3.529, 7.39], [6.335, 0.138, 7.397], [9.152, 4.306, 10.89], [7.64, 1.49, 14.153], [3.45, 8.221, 9.165], [4.907, 9.695, 5.505], [1.752, 2.06, 10.49], [9.073, 8.654, 8.361], [9.286, 9.639, 13.227], [0.841, 5.971, 12.467], [1.587, 10.09, 9.689], [0.877, 5.668, 10.831], [4.217, 3.196, 10.599], [0.158, 3.988, 18.736], [6.527, 5.974, 10.31], [6.902, 2.729, 13.426], [1.498, 7.357, 13.001], [10.238, 5.002, 9.86], [6.342, 1.71, 7.752], [2.511, 9.424, 8.575], [1.383, 8.343, 6.066], [7.731, 10.305, 11.103], [2.467, 2.821, 7.513], [5.47, 8.047, 7.446], [5.261, 2.635, 6.936], [8.025, 3.94, 13.363], [9.355, 0.16, 6.702], [1.267, 4.969, 6.716], [10.402, 2.577, 6.627], [9.43, 6.233, 9.102], [3.481, 10.419, 5.917], [10.253, 1.352, 8.876], [2.097, 0.211, 16.875], [5.072, 6.49, 9.805], [2.72, 5.62, 6.396], [2.792, 0.101, 15.454], [10.303, 0.382, 11.298], [6.088, 1.856, 9.354], [7.174, 5.86, 11.81], [0.296, 5.053, 17.412], [7.583, 8.795, 6.117], [6.082, 9.27, 6.582], [5.83, 3.046, 10.437], [3.311, 1.897, 11.014], [8.877, 7.65, 9.565], [2.229, 6.995, 5.632], [3.938, 0.536, 10.368], [9.071, 9.065, 6.773], [2.196, 9.582, 5.347], [5.649, 3.103, 14.381], [1.453, 8.596, 7.672], [3.56, 4.339, 5.729], [7.304, 7.288, 9.719], [3.37, 10.364, 7.557], [9.492, 8.31, 10.899], [4.518, 7.212, 8.454], [3.714, 2.834, 6.416], [3.364, 9.17, 14.81], [9.727, 5.888, 12.859], [4.714, 2.569, 15.634], [8.521, 5.006, 12.246], [6.491, 4.409, 9.837], [0.71, 0.896, 10.064], [6.445, 2.569, 11.861], [3.457, 1.497, 5.486], [0.274, 9.762, 22.627], [3.778, 1.988, 22.835], [0.79, 8.375, 15.759], [1.526, 6.11, 17.484], [5.59, 0.635, 20.733], [7.277, 0.516, 24.216], [5.564, 3.322, 20.993], [7.273, 9.762, 22.628], [7.003, 6.118, 18.768], [5.5, 5.914, 20.91], [3.99, 3.455, 18.979], [5.525, 6.923, 24.646], [7.174, 4.817, 20.598], [3.776, 0.515, 24.214], [8.747, 7.354, 19.05], [7.308, 10.025, 20.507], [0.312, 10.004, 20.451], [2.025, 8.354, 23.111], [9.026, 3.107, 23.131], [9.024, 4.481, 24.6], [2.027, 1.666, 24.651], [0.229, 9.698, 17.098], [5.526, 8.353, 23.111], [9.018, 2.154, 19.248], [0.202, 4.978, 20.602], [5.509, 2.113, 19.285], [5.411, 7.366, 19.473], [3.738, 4.723, 20.512], [3.764, 10.008, 20.481], [7.275, 5.773, 24.226], [3.775, 5.773, 24.225], [3.969, 0.867, 18.901], [9.025, 6.922, 24.646], [5.524, 9.727, 24.578], [4.106, 1.082, 15.347], [2.023, 4.481, 24.6], [5.526, 3.105, 23.132], [0.466, 4.196, 16.045], [7.244, 3.544, 18.996], [1.989, 3.411, 20.883], [0.275, 5.772, 24.224], [3.823, 8.616, 19.016], [3.773, 4.513, 22.646], [0.276, 0.516, 24.214], [9.101, 3.368, 20.911], [5.446, 8.627, 21.059], [9.056, 8.641, 20.79], [0.274, 4.514, 22.644], [5.525, 4.481, 24.6], [7.276, 4.515, 22.645], [2.046, 8.618, 21.017], [0.276, 1.991, 22.836], [9.028, 9.726, 24.579], [2.024, 6.922, 24.644], [9.253, 5.688, 17.431], [3.776, 7.236, 22.829], [0.274, 7.236, 22.828], [9.026, 8.352, 23.111], [8.803, 5.895, 20.744], [1.992, 0.656, 20.573], [2.027, 3.105, 23.131], [9.026, 1.665, 24.653], [7.275, 7.236, 22.828], [7.277, 1.991, 22.837], [0.142, 6.696, 19.486], [7.322, 0.955, 18.839], [2.107, 7.281, 19.243], [5.528, 1.665, 24.653], [2.026, 9.728, 24.579], [3.854, 6.129, 18.978], [9.025, 0.687, 20.709], [3.771, 9.761, 22.626], [2.999, 9.889, 12.578], [7.495, 0.814, 16.498], [9.127, 8.703, 17.676], [9.895, 0.993, 13.927], [1.694, 4.833, 13.245], [1.024, 9.015, 18.82], [5.76, 9.755, 10.522], [3.5, 3.633, 15.765], [9.558, 0.376, 15.869], [5.057, 9.417, 12.406], [7.464, 4.487, 17.07], [3.281, 1.602, 12.595], [5.706, 2.444, 16.93], [6.999, 8.638, 19.09], [8.568, 2.578, 17.062], [10.47, 0.864, 18.674], [2.156, 2.098, 18.923], [2.068, 5.899, 20.766], [1.736, 3.282, 14.646], [2.265, 7.235, 15.076]]}, "structure_after_r2SCAN": {"cell_angstrom": [10.5, 10.5, 30.0], "elements": "Si O O O O Si O Si O O O O O O O O Si O O O O Si Si O Si Si Si Si O O O O O O O O O Si O O O Si Si O O O Si O Si Si Si Si O O Si O O O O O O O Si Si O O Si Si O Si O O O O O O O Hf O O O O O O Hf Hf Hf Hf Hf Hf Hf O O Hf Hf Hf Hf Hf Hf Hf Hf Hf Hf O O O O O Hf O O O Hf O O Hf O O O O O O O O O O O O O Hf O O Hf O O O O O Hf O O O O O Bi Bi O Bi O O Bi O O O Bi O O O O O Bi O Bi Bi", "tags": "00000110011001011111111110001000100000011011111001110100100101001111111022111212111212111222212111111221221221112122111222122212221122221112211211111111111111111111", "positions_angstrom": [[9.438, 1.567, 7.483], [3.667, 6.087, 7.642], [10.252, 8.343, 5.862], [7.912, 2.169, 7.635], [0.241, 3.894, 8.764], [9.03, 9.714, 11.612], [1.452, 0.382, 14.208], [0.986, 3.529, 7.39], [6.335, 0.138, 7.397], [9.082, 4.29, 10.87], [7.446, 1.43, 14.13], [3.45, 8.221, 9.165], [4.907, 9.695, 5.505], [1.706, 1.995, 10.516], [9.073, 8.654, 8.361], [9.14, 9.608, 13.208], [0.749, 5.954, 12.502], [1.534, 10.044, 9.674], [0.826, 5.613, 10.877], [4.14, 3.12, 10.585], [-0.043, 3.887, 18.694], [6.481, 5.943, 10.295], [6.76, 2.696, 13.417], [1.378, 7.356, 13.012], [10.202, 4.983, 9.87], [6.342, 1.71, 7.752], [2.511, 9.424, 8.575], [1.383, 8.343, 6.066], [7.647, 10.277, 11.052], [2.467, 2.821, 7.513], [5.47, 8.047, 7.446], [5.261, 2.635, 6.936], [7.906, 3.889, 13.338], [9.355, 0.16, 6.702], [1.267, 4.969, 6.716], [10.402, 2.577, 6.627], [9.43, 6.233, 9.102], [3.481, 10.419, 5.917], [10.253, 1.352, 8.876], [1.836, 0.159, 16.793], [5.032, 6.494, 9.819], [2.72, 5.62, 6.396], [2.554, 0.074, 15.388], [10.218, 0.338, 11.28], [6.064, 1.843, 9.339], [7.112, 5.845, 11.793], [0.085, 4.948, 17.382], [7.583, 8.795, 6.117], [6.082, 9.27, 6.582], [5.752, 3.012, 10.423], [3.276, 1.785, 10.988], [8.834, 7.632, 9.548], [2.229, 6.995, 5.632], [3.894, 0.479, 10.232], [9.071, 9.065, 6.773], [2.196, 9.582, 5.347], [5.484, 3.085, 14.338], [1.453, 8.596, 7.672], [3.56, 4.339, 5.729], [7.271, 7.222, 9.647], [3.37, 10.364, 7.557], [9.399, 8.278, 10.904], [4.518, 7.212, 8.454], [3.714, 2.834, 6.416], [3.201, 9.16, 14.772], [9.636, 5.834, 12.872], [4.528, 2.561, 15.589], [8.437, 4.96, 12.242], [6.403, 4.382, 9.824], [0.663, 0.845, 10.079], [6.349, 2.53, 11.845], [3.457, 1.497, 5.486], [0.047, 9.59, 22.598], [3.551, 1.816, 22.806], [0.619, 8.302, 15.723], [1.304, 6.029, 17.401], [5.378, 0.484, 20.71], [7.05, 0.344, 24.186], [5.342, 3.167, 20.964], [7.046, 9.59, 22.599], [6.775, 5.946, 18.711], [5.278, 5.764, 20.877], [3.772, 3.298, 18.957], [5.298, 6.751, 24.617], [6.946, 4.662, 20.578], [3.549, 0.342, 24.185], [8.527, 7.203, 18.986], [7.086, 9.857, 20.487], [0.084, 9.846, 20.441], [1.798, 8.181, 23.082], [8.799, 2.934, 23.102], [8.797, 4.308, 24.571], [1.8, 1.494, 24.622], [0.001, 9.582, 17.1], [5.298, 8.181, 23.082], [8.785, 1.995, 19.221], [-0.033, 4.834, 20.584], [5.284, 1.957, 19.273], [5.185, 7.208, 19.444], [3.51, 4.57, 20.49], [3.542, 9.855, 20.457], [7.048, 5.6, 24.196], [3.548, 5.601, 24.196], [3.744, 0.717, 18.878], [8.798, 6.75, 24.617], [5.297, 9.555, 24.549], [3.813, 1.127, 15.286], [1.796, 4.308, 24.571], [5.299, 2.933, 23.103], [0.269, 4.072, 16.018], [7.022, 3.382, 18.972], [1.763, 3.25, 20.843], [0.048, 5.6, 24.195], [3.601, 8.47, 18.982], [3.546, 4.341, 22.617], [0.049, 0.344, 24.185], [8.888, 3.221, 20.869], [5.217, 8.472, 21.02], [8.845, 8.491, 20.735], [0.047, 4.342, 22.616], [5.298, 4.309, 24.57], [7.049, 4.343, 22.616], [1.816, 8.46, 20.98], [0.048, 1.819, 22.806], [8.801, 9.553, 24.55], [1.797, 6.75, 24.615], [9.039, 5.571, 17.378], [3.548, 7.064, 22.8], [0.047, 7.064, 22.798], [8.798, 8.18, 23.082], [8.565, 5.754, 20.698], [1.765, 0.503, 20.549], [1.8, 2.933, 23.102], [8.799, 1.493, 24.624], [7.048, 7.064, 22.799], [7.05, 1.818, 22.808], [-0.078, 6.541, 19.445], [7.093, 0.781, 18.78], [1.883, 7.135, 19.237], [5.301, 1.493, 24.624], [1.799, 9.556, 24.55], [3.615, 5.973, 18.959], [8.781, 0.545, 20.686], [3.544, 9.589, 22.597], [2.857, 9.745, 12.584], [7.251, 0.682, 16.483], [8.898, 8.554, 17.6], [9.702, 0.949, 13.964], [1.607, 4.872, 13.356], [0.805, 8.873, 18.785], [5.663, 9.698, 10.52], [3.375, 3.693, 15.723], [9.318, 0.243, 15.85], [4.934, 9.297, 12.368], [7.255, 4.35, 17.05], [3.28, 1.418, 12.55], [5.505, 2.345, 16.877], [6.784, 8.467, 19.068], [8.353, 2.432, 17.04], [10.227, 0.703, 18.642], [1.933, 1.959, 18.916], [1.836, 5.744, 20.746], [1.612, 3.244, 14.663], [2.108, 7.157, 15.113]]}, "run_times": ["melt and quench of 2 cells with the learned potential PET-MAD, 64 runs (164 atoms): 2,056 to 6,137 s each on 4 vCPUs (AMD EPYC, Intel Xeon).", "r²SCAN relaxation, 128 runs (164 atoms): 102 to 1,683 s each on 16 vCPUs (AMD EPYC, Intel Xeon).", "HSE06 single point, 4 runs (164 atoms): 392 to 1,036 s each on 16 vCPUs (AMD EPYC, Intel Xeon)."]}